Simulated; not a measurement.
{"formula": "BaO", "space_group": "P6_3/mmc", "property": "orbital make-up of the electronic states", "method": {"name": "r²SCAN, with Löwdin's projections of the states", "program": "our DFT code", "known_error": "In our tests on 61 crystals, our DFT code and VASP agreed within 0.05 eV on a centre and 1 point on a share nine times in ten, but another choice of orbitals often changes a share by 10 to 60% of itself, and typically moves a centre by 0.1 eV, or by 0.3 for an early metal's d and 0.7 for a metal's p."}, "notes": ["Our DFT code projects the states on free atoms' orbitals, made orthogonal by Löwdin's method, and our own script averages over energy, so counts and shares are approximate.", "A shell's centre is the mean energy of the middle 80% of its filled states, over all its element's atoms, and its marks are the means around their 10% and 90% points. Its count includes its share of the bonds, so a formally empty shell has one too.", "What a shell has below the lowest energy that is counted, as in the 2s bands of N, O and F, is left out, so its count can be short.", "Energies are from the valence-band top, and states are counted down to −12 eV, or −17 for Ba 5p. A shell may have gaps between its marks, so its centre is a mean and needn't be a level. Weight in a distant band can pull a mark far out, and the centre too.", "The shares of the highest filled and the lowest empty state are means over any states that are degenerate with them. Those within 0.3 eV can differ, since a flatter band nearby can outweigh that state.", "The rest of the states lies in shells that aren't named, such as most elements' outer s, or in no orbital, as between the atoms. Most metals' empty p shells aren't projected on, so their neighbours' counts and shares take in part of that weight.", "The empty d shell of Ba is projected on for the shares, and not for the counts.", "The d shell of Ba is wide enough to take in part of the neighbours' states, so its weight in the filled states can be too high.", "These states are calculated without spin–orbit coupling, which would split Ba 5p.", "The remaining notes are on the crystal's structure and ground state.", "The gap in r²SCAN is typically 20 to 30% too narrow, by our tests."], "structure": {"cell": {"a": 3.865, "c": 52.048}, "sites": [["Ba", "2a", 0, 0, 0], ["Ba", "2c", "1/3", "2/3", 0.25], ["Ba", "4e", 0, 0, 0.1252], ["Ba", "4f", "1/3", "2/3", 0.0626], ["Ba", "4f", "1/3", "2/3", 0.6874], ["O", "4e", 0, 0, 0.2184], ["O", "4f", "1/3", "2/3", 0.1563], ["O", "4f", "1/3", "2/3", 0.531], ["O", "4f", "1/3", "2/3", 0.5942]], "relaxed_in": "r²SCAN", "starting_structure": "a calculated one from the Materials Project"}, "values": {"filled_shells": {"Ba 5p": {"electrons_per_atom": 5.9, "centre_eV": -10.95, "lower_mark_eV": -11.6, "upper_mark_eV": -10.6}, "O 2p": {"electrons_per_atom": 5.5, "centre_eV": -0.8, "lower_mark_eV": -1.5, "upper_mark_eV": -0.2}}, "shares_within_0.3_eV_of_the_valence_band_top_percent": {"O 2p": 87, "Ba 5d": 5, "the rest": 8}, "shares_within_0.3_eV_of_the_conduction_band_bottom_percent": {"Ba 5d": 95, "O 2p": 2, "the rest": 3}, "shares_of_the_highest_filled_state_percent": {"O 2p": 90, "Ba 5d": 2, "the rest": 8}, "shares_of_the_lowest_empty_state_percent": {"Ba 5d": 96, "O 2p": 1, "the rest": 2}}, "ground_state": {"method": "r²SCAN", "program": "our DFT code", "energy_above_hull_meV_per_atom": 10, "magnetic_order": "none"}, "notes_on_the_results": {"notes": ["The highest energy at which Ba 5p holds most of the states is −10.41 eV, and the next band begins 8.55 eV above that.", "The remaining notes are on the crystal's structure and ground state.", "The crystal's relaxation began in space group Cmcm with 32 atoms in the primitive cell, and ended within 0.03 Å of the higher symmetry of space group P6_3/mmc.", "The crystal lies 10 meV per atom above another structure of this formula, a measured one (COD 9008599) in space group Fm-3m."]}, "run_times": {"this_property": ["Our DFT code, r²SCAN single point with density of states, 2 runs (32 atoms, 192 k-points, 867-point k-mesh for the density of states): 5.9 to 6.0 min each on 16 vCPUs (AMD EPYC).", "Of these, the runs added for the analysis of the shells (methods run: r²SCAN) used 94 vCPU-minutes.", "Of these, the runs added for the analysis of the band edges (methods run: r²SCAN) used 96 vCPU-minutes.", "A calculation may also rest on runs that weren't added for it."]}}